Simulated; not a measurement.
{"material": "Pbcn V₂C(110) on P6/mmm TiB₂(10-11)", "family": "joints between two conductors", "design": {"substrate": "TiB2", "film": "V2C", "fit": 1}, "method": "One abrupt interface between two stoichiometric slabs in vacuum, at 0 K, with the film strained to the substrate. Indices are on the axes of each space group's standard setting. Each crystal was relaxed beforehand in r²SCAN+rVV10 in VASP. The learned potential PET-MAD ranked its faces and endings, and with D3 chose the arrangement, and but for magnetic metals and some other magnets set the film's thinning and inner displacements and each slab's far face, which DFT holds as they are. r²SCAN+rVV10 in our DFT code (PAW, 480 eV, dipole correction) relaxed up to 6 Å on each side of the interface, and the same atoms of each slab alone, for up to three pairs of endings. The values are those of the pair with the highest work of separation less the cost of its two cuts, which is the potential's less what the bare slabs gain in DFT.", "check_against_measurements": {"summary": "The works were compared with published values for 30 pairs. The 6 pairs of solid elements, whose values rest on estimated surface energies, were 0.27 J/m² off (root mean square), but the 24 of a metal on a carbide, nitride or boride, mostly measured as liquid drops and then raised by 28% (the median by which the solid metals' calculated surface energies exceed their liquids' measured surface tensions), were 1.3 J/m² too high on average, and their differences hardly beat predicting none (1.15 against 1.26 J/m²). The work functions of 41 faces, nearly all of elements, were 0.31 eV off, and 0.11 eV too low on average. Works between other compounds, and the distance, are unchecked. About a fifth of the library was added after this comparison: most of its magnets, ordered alloys and semimetals, every crystal of over 24 atoms, and those with Pr, Nd or a noble gas.", "properties": {"work of separation": {"bar": "missed, with an error in a change of 1.18 J/m², against a bar of 0.45 and 1.44 for predicting no change", "least_change_taken_as_resolved": "1.45 J/m²"}, "contact potential": {"bar": "missed, with an error in a change of 0.41 eV, against a bar of 0.30 and 0.82 for predicting no change", "least_change_taken_as_resolved": "0.45 eV"}}}, "warnings": ["Nothing tests how far the two crystals would react in time, or whether this interface could be grown. Other faces, endings or oxygen contents can give very different values."], "substrate": {"formula": "TiB2", "space_group": "P6/mmm", "lattice_lengths_A": [3.026, 3.026, 3.219], "face": "(10-11)", "cells_in_the_ending": 1, "outer_planes_before_relaxing": "B, Ti at 0.3 Å, B at 0.7 Å, B at 2.0 Å", "on_the_relaxed_bare_face": "each element's outermost atom lies at a depth of 0.0 Å for B and 0.3 Å for Ti", "bare_work_function_eV": 4.62}, "film": {"formula": "V2C", "space_group": "Pbcn", "lattice_lengths_A": [4.504, 5.737, 4.997], "face": "(110)", "cells_in_the_ending": 1, "outer_planes_before_relaxing": "V₂, V₂ at 0.9 Å, V₂C₂ at 1.7 Å, V₂C₂ at 2.7 Å", "on_the_relaxed_bare_face": "each element's outermost atom lies at a depth of 0.0 Å for V and 1.3 Å for C", "note": "The lattice lengths are the unstrained crystal's, and the bare levels the strained film's.", "bare_work_function_eV": 3.83}, "fit": "2 cells of V₂C(110) on 6 of TiB₂(10-11), with [1-1-1] along [2-1-1-3], in 75.4 Å² and 204 atoms; the film is strained by +3.5% and −0.1% in the plane and −0.9% along its normal", "values": {"work_of_separation_J_per_m2": 4.9, "shortest_distance_across_A": 2.08, "contact_potential_eV": -0.79}, "standard_errors": {}, "definitions": {"work_of_separation_J_per_m2": "The energy to part the interface into two relaxed slabs, with the film still strained.", "shortest_distance_across_A": "The shortest distance between an atom of the substrate and one of the film.", "contact_potential_eV": "The film's work function less the substrate's, on the bare faces that join."}, "search": ["the learned potential PET-MAD, with D3's dispersion, relaxed 48 placings of 3 pairs of endings, and has a work of separation of 5.39 J/m² for this one", "TiB₂ ends, before relaxing and in one cell of its face, in B, Ti at 0.3 Å, B at 0.7 Å, B at 2.0 Å", "V₂C ends, before relaxing and in one cell of its face, in V₂, V₂ at 0.9 Å, V₂C₂ at 1.7 Å, V₂C₂ at 2.7 Å"], "other_endings": ["in the same DFT with V₂C ending in V₂, V₂C₂ at 0.9 Å, V₂C₂ at 1.8 Å, V₂ at 2.7 Å, which ranks 0.19 J/m² behind: contact potential −1.39 eV and work of separation 4.46 J/m², with a bare work function of 3.23 eV for V₂C and C–B nearest across (its joined cell's furthest atom, of C, moved 0.66 Å)", "in the same DFT with V₂C ending in V₂C₂, V₂C₂ at 1.0 Å, V₂ at 1.8 Å, V₂ at 2.7 Å, which ranks 1.35 J/m² behind: contact potential −0.05 eV and work of separation 3.51 J/m², with a bare work function of 4.57 eV for V₂C and C–B nearest across (its joined cell's furthest atom, of V, moved 0.52 Å)"], "bonding": "shortest distance across 2.08 Å (V–B, the film's atom first); contacts within 1.17 times their covalent radii and 0.7 Å of both atoms' shortest: V–B 23.9 per nm² at 2.08–2.65 Å, V–Ti 13.3 per nm² at 2.63–3.44 Å", "structure": {"cell_A": [[-3.026, -8.302, 0.0], [9.079, 0.0, 0.0], [0.0, 0.0, 38.4]], "symbols": "B Ti B B Ti B B Ti B B Ti B B Ti B B Ti B B Ti B B Ti B B Ti B B Ti B B Ti B B Ti B B Ti B B Ti B B Ti B B Ti B B Ti B B Ti B B Ti B B Ti B B Ti B B Ti B B Ti B B Ti B B Ti B B Ti B B Ti B B Ti B B Ti B B Ti B B Ti B B Ti B B Ti B B Ti B B Ti B B Ti B V V C C C C V V V V V V V V C C C C V V V V V V V V C C C C V V V V V V V V C C C C V V V V V V V V C C C C V V V V V V V V C C C C V V V V V V V V C C C C V V V V V V V V C C C C V V V V V V", "substrate_atoms": 108, "positions_from_the_learned_potential_A": [[7.57, -2.38, 6.7], [0.0, -4.08, 7.0], [0.0, -1.76, 7.16], [0.0, -0.67, 8.64], [7.57, -2.46, 9.01], [7.57, -0.11, 9.31], [0.0, -3.17, 10.68], [0.0, -0.81, 11.01], [7.57, -2.61, 11.35], [7.57, -1.51, 12.7], [-0.0, -3.31, 13.03], [-0.0, -0.96, 13.37], [7.56, -4.01, 14.74], [7.56, -1.66, 15.08], [-0.01, -3.45, 15.38], [-0.01, -2.33, 16.72], [-1.49, -4.17, 17.17], [7.53, -1.79, 17.49], [1.52, -2.38, 6.7], [3.03, -4.08, 7.0], [3.03, -1.76, 7.16], [3.03, -0.67, 8.64], [1.51, -2.46, 9.01], [1.51, -0.11, 9.31], [3.03, -3.17, 10.68], [3.03, -0.81, 11.01], [1.51, -2.61, 11.35], [1.51, -1.51, 12.7], [3.03, -3.31, 13.03], [3.03, -0.96, 13.36], [1.52, -3.99, 14.72], [1.52, -1.65, 15.06], [3.03, -3.43, 15.38], [3.02, -2.32, 16.77], [1.54, -4.11, 17.03], [1.52, -1.76, 17.39], [6.05, -6.54, 6.7], [-1.51, -8.23, 7.0], [-1.51, -5.91, 7.16], [-1.51, -4.82, 8.64], [6.05, -6.62, 9.01], [6.05, -4.26, 9.31], [-1.51, -7.32, 10.68], [-1.51, -4.96, 11.01], [6.05, -6.76, 11.35], [6.05, -5.66, 12.7], [-1.52, -7.46, 13.03], [-1.52, -5.11, 13.38], [6.05, -8.16, 14.74], [6.06, -5.81, 15.09], [-1.51, -7.61, 15.38], [-1.49, -6.51, 16.72], [6.03, -8.29, 17.16], [6.06, -5.98, 17.47], [4.54, -2.38, 6.7], [6.05, -4.08, 7.0], [6.05, -1.76, 7.16], [6.05, -0.67, 8.64], [4.54, -2.46, 9.01], [4.54, -0.11, 9.31], [6.05, -3.17, 10.68], [6.05, -0.81, 11.01], [4.54, -2.61, 11.35], [4.54, -1.51, 12.7], [6.05, -3.31, 13.04], [6.05, -0.96, 13.37], [4.54, -4.01, 14.73], [4.54, -1.65, 15.08], [6.05, -3.47, 15.4], [6.03, -2.37, 16.74], [4.52, -4.16, 17.11], [4.49, -1.77, 17.41], [0.0, -6.54, 6.7], [1.51, -8.23, 7.0], [1.51, -5.91, 7.16], [1.51, -4.82, 8.64], [0.0, -6.62, 9.01], [-0.0, -4.26, 9.31], [1.51, -7.32, 10.68], [1.51, -4.96, 11.01], [0.0, -6.76, 11.35], [-0.0, -5.66, 12.7], [1.52, -7.46, 13.03], [1.51, -5.1, 13.36], [0.0, -8.15, 14.7], [0.0, -5.8, 15.05], [1.52, -7.59, 15.37], [1.52, -6.47, 16.76], [0.05, -8.27, 16.99], [0.04, -5.91, 17.36], [3.03, -6.54, 6.7], [4.54, -8.23, 7.0], [4.54, -5.91, 7.16], [4.54, -4.82, 8.64], [3.03, -6.62, 9.01], [3.03, -4.26, 9.31], [4.54, -7.32, 10.68], [4.54, -4.96, 11.01], [3.03, -6.76, 11.35], [3.03, -5.66, 12.7], [4.54, -7.46, 13.04], [4.54, -5.11, 13.37], [3.03, -8.16, 14.72], [3.03, -5.8, 15.04], [4.54, -7.62, 15.39], [4.53, -6.51, 16.73], [6.02, -0.01, 17.09], [3.02, -5.89, 17.24], [-0.09, -5.62, 31.57], [5.08, -6.46, 31.56], [0.86, -3.89, 31.7], [-2.0, -6.18, 31.69], [3.54, -5.36, 30.94], [0.48, -7.4, 30.94], [-1.5, -7.81, 30.77], [2.48, -7.04, 30.79], [1.95, -4.4, 30.1], [6.93, -5.02, 30.09], [0.3, -6.43, 29.11], [4.42, -5.86, 29.11], [-2.27, -7.3, 28.31], [-0.31, -3.75, 28.32], [-1.29, -5.52, 28.27], [1.75, -3.49, 28.27], [1.18, -6.95, 27.38], [1.19, -0.73, 27.38], [2.19, -5.2, 27.34], [3.24, -0.42, 27.34], [-0.42, -6.04, 26.52], [1.53, -2.51, 26.52], [-1.99, -8.05, 25.63], [2.1, -7.44, 25.64], [1.46, -4.75, 24.81], [6.45, -5.37, 24.82], [2.46, -2.98, 24.76], [-0.57, -5.06, 24.76], [1.91, -0.27, 23.86], [1.9, -6.47, 23.88], [-0.12, -6.8, 23.83], [3.94, -6.17, 23.86], [-2.71, -7.63, 23.05], [-0.75, -4.11, 23.04], [1.78, -5.53, 22.07], [2.77, -0.75, 22.03], [-0.82, -6.4, 21.34], [1.14, -2.87, 21.3], [0.19, -4.64, 21.26], [6.2, -6.62, 21.33], [2.61, -6.04, 20.29], [-0.45, -8.14, 20.24], [0.51, -0.08, 20.43], [1.67, -7.85, 20.19], [0.9, -5.24, 19.41], [6.01, -5.54, 19.62], [-1.14, -6.87, 18.84], [4.03, -6.58, 18.92], [5.97, -1.47, 31.57], [2.05, -2.31, 31.56], [3.89, -8.04, 31.7], [4.05, -2.03, 31.69], [0.51, -1.21, 30.94], [6.53, -3.25, 30.94], [4.56, -3.66, 30.77], [-0.55, -2.89, 30.79], [8.0, -0.25, 30.1], [3.91, -0.87, 30.09], [6.35, -2.28, 29.11], [1.39, -1.71, 29.11], [3.78, -3.15, 28.31], [2.71, -7.9, 28.32], [4.76, -1.37, 28.27], [4.77, -7.64, 28.27], [7.23, -2.8, 27.38], [4.21, -4.88, 27.38], [8.24, -1.04, 27.34], [6.26, -4.57, 27.34], [5.63, -1.89, 26.52], [4.56, -6.66, 26.52], [4.06, -3.9, 25.63], [-0.92, -3.29, 25.64], [7.51, -0.6, 24.81], [3.43, -1.22, 24.82], [5.49, -7.13, 24.76], [5.48, -0.91, 24.76], [4.91, -4.4, 23.9], [7.95, -2.34, 23.91], [5.92, -2.64, 23.87], [0.93, -2.02, 23.85], [3.3, -3.51, 23.0], [2.22, -8.25, 23.02], [7.77, -1.32, 22.2], [5.84, -4.84, 22.18], [5.14, -2.14, 21.34], [4.14, -6.94, 21.39], [6.2, -0.41, 21.29], [3.15, -2.52, 21.17], [-0.44, -1.88, 20.57], [5.63, -3.81, 20.46], [3.65, -4.24, 20.28], [7.69, -3.69, 20.46], [7.2, -0.88, 19.59], [2.84, -1.68, 19.28], [5.82, -2.58, 18.87], [0.14, -2.5, 18.83]], "relaxed_positions_A": [[7.57, -2.38, 6.7], [0.0, -4.08, 7.0], [0.0, -1.76, 7.16], [0.0, -0.67, 8.64], [7.57, -2.46, 9.01], [7.57, -0.11, 9.31], [0.0, -3.17, 10.68], [0.0, -0.81, 11.01], [7.57, -2.61, 11.35], [7.57, -1.51, 12.7], [-0.0, -3.31, 13.05], [-0.0, -0.96, 13.38], [7.56, -4.02, 14.75], [7.56, -1.66, 15.11], [-0.01, -3.46, 15.41], [-0.01, -2.35, 16.77], [-1.51, -4.19, 17.18], [7.53, -1.82, 17.54], [1.52, -2.38, 6.7], [3.03, -4.08, 7.0], [3.03, -1.76, 7.16], [3.03, -0.67, 8.64], [1.51, -2.46, 9.01], [1.51, -0.11, 9.31], [3.03, -3.17, 10.68], [3.03, -0.81, 11.01], [1.51, -2.61, 11.35], [1.51, -1.51, 12.7], [3.03, -3.31, 13.04], [3.03, -0.96, 13.37], [1.51, -4.01, 14.73], [1.51, -1.65, 15.09], [3.03, -3.45, 15.41], [3.02, -2.33, 16.8], [1.54, -4.12, 17.04], [1.52, -1.77, 17.43], [6.05, -6.54, 6.7], [-1.51, -8.23, 7.0], [-1.51, -5.91, 7.16], [-1.51, -4.82, 8.64], [6.05, -6.62, 9.01], [6.05, -4.26, 9.31], [-1.51, -7.32, 10.68], [-1.51, -4.96, 11.01], [6.05, -6.76, 11.35], [6.05, -5.66, 12.7], [-1.52, -7.46, 13.04], [-1.52, -5.11, 13.38], [6.05, -8.17, 14.75], [6.06, -5.82, 15.11], [-1.51, -7.61, 15.4], [-1.5, -6.52, 16.77], [6.01, -8.31, 17.17], [6.05, -6.0, 17.5], [4.54, -2.38, 6.7], [6.05, -4.08, 7.0], [6.05, -1.76, 7.16], [6.05, -0.67, 8.64], [4.54, -2.46, 9.01], [4.54, -0.11, 9.31], [6.05, -3.17, 10.68], [6.05, -0.81, 11.01], [4.54, -2.61, 11.35], [4.54, -1.51, 12.7], [6.05, -3.31, 13.05], [6.05, -0.96, 13.38], [4.54, -4.01, 14.75], [4.53, -1.66, 15.08], [6.05, -3.48, 15.43], [6.03, -2.38, 16.78], [4.52, -4.18, 17.13], [4.49, -1.78, 17.43], [0.0, -6.54, 6.7], [1.51, -8.23, 7.0], [1.51, -5.91, 7.16], [1.51, -4.82, 8.64], [0.0, -6.62, 9.01], [-0.0, -4.26, 9.31], [1.51, -7.32, 10.68], [1.51, -4.96, 11.01], [0.0, -6.76, 11.35], [0.0, -5.66, 12.7], [1.52, -7.47, 13.03], [1.51, -5.1, 13.37], [0.0, -8.16, 14.71], [0.0, -5.8, 15.07], [1.52, -7.6, 15.38], [1.52, -6.49, 16.74], [0.03, -8.28, 17.01], [0.05, -5.94, 17.42], [3.03, -6.54, 6.7], [4.54, -8.23, 7.0], [4.54, -5.91, 7.16], [4.54, -4.82, 8.64], [3.03, -6.62, 9.01], [3.03, -4.26, 9.31], [4.54, -7.32, 10.68], [4.54, -4.96, 11.01], [3.03, -6.76, 11.35], [3.03, -5.66, 12.7], [4.54, -7.47, 13.04], [4.54, -5.11, 13.38], [3.03, -8.17, 14.73], [3.03, -5.81, 15.05], [4.54, -7.63, 15.41], [4.53, -6.53, 16.76], [6.03, -0.03, 17.1], [3.01, -5.92, 17.27], [-0.03, -5.56, 31.63], [5.14, -6.4, 31.61], [0.92, -3.83, 31.75], [-1.94, -6.12, 31.74], [3.6, -5.3, 30.99], [0.54, -7.33, 31.0], [-1.44, -7.74, 30.82], [2.54, -6.98, 30.84], [2.01, -4.34, 30.15], [6.99, -4.96, 30.14], [0.36, -6.37, 29.16], [4.48, -5.8, 29.16], [-2.21, -7.24, 28.36], [-0.25, -3.69, 28.37], [-1.23, -5.46, 28.32], [1.8, -3.42, 28.32], [1.24, -6.89, 27.43], [1.24, -0.66, 27.43], [2.25, -5.13, 27.4], [3.3, -0.35, 27.4], [-0.36, -5.98, 26.57], [1.59, -2.44, 26.57], [-1.94, -7.99, 25.68], [2.16, -7.37, 25.69], [1.52, -4.69, 24.86], [6.51, -5.31, 24.87], [2.52, -2.92, 24.81], [-0.51, -5.0, 24.81], [1.95, -0.22, 23.92], [1.93, -6.42, 23.93], [-0.09, -6.75, 23.91], [3.99, -6.13, 23.89], [-2.66, -7.58, 23.08], [-0.73, -4.06, 23.09], [1.79, -5.49, 22.12], [2.83, -0.69, 22.09], [-0.79, -6.36, 21.35], [1.15, -2.81, 21.41], [0.18, -4.59, 21.32], [6.23, -6.55, 21.34], [2.6, -5.99, 20.3], [-0.4, -8.14, 20.27], [0.52, -0.04, 20.48], [1.71, -7.81, 20.25], [0.86, -5.15, 19.47], [6.04, -5.44, 19.65], [-1.15, -6.88, 18.89], [4.07, -6.55, 18.94], [6.03, -1.41, 31.63], [2.11, -2.25, 31.61], [3.95, -7.98, 31.75], [4.11, -1.97, 31.74], [0.57, -1.14, 30.99], [6.59, -3.18, 31.0], [4.61, -3.59, 30.82], [-0.49, -2.83, 30.84], [8.06, -0.18, 30.15], [3.97, -0.81, 30.14], [6.41, -2.22, 29.16], [1.45, -1.64, 29.16], [3.84, -3.09, 28.36], [2.77, -7.84, 28.37], [4.82, -1.31, 28.32], [4.83, -7.57, 28.32], [7.29, -2.74, 27.43], [4.27, -4.81, 27.43], [8.3, -0.98, 27.4], [6.32, -4.5, 27.4], [5.69, -1.83, 26.57], [4.62, -6.6, 26.57], [4.12, -3.84, 25.68], [-0.86, -3.22, 25.69], [7.57, -0.53, 24.86], [3.49, -1.16, 24.87], [5.55, -7.07, 24.81], [5.54, -0.85, 24.81], [4.94, -4.36, 23.95], [7.99, -2.28, 23.97], [5.96, -2.59, 23.91], [0.97, -1.97, 23.9], [3.35, -3.46, 23.05], [2.24, -8.19, 23.05], [7.8, -1.22, 22.27], [5.9, -4.79, 22.22], [5.17, -2.09, 21.4], [4.17, -6.85, 21.42], [6.25, -0.35, 21.34], [3.17, -2.48, 21.23], [-0.42, -1.82, 20.64], [5.65, -3.75, 20.52], [3.67, -4.22, 20.35], [7.7, -3.61, 20.54], [7.24, -0.83, 19.64], [2.85, -1.69, 19.36], [5.81, -2.55, 18.92], [0.15, -2.53, 18.9]], "largest_force_eV_per_A": 0.039}, "run_times": ["structure search with the learned potential PET-MAD and D3 (204 atoms): 455 s on 16 vCPUs (AMD EPYC).", "r²SCAN+rVV10 relaxation of a slab in our DFT code, 7 runs (96 to 204 atoms): 83 to 923 s each on 16 vCPUs (Intel Xeon).", "r²SCAN+rVV10 single point of a slab in our DFT code, 7 runs (96 to 204 atoms): 116 to 662 s each on 16 vCPUs (Intel Xeon)."]}